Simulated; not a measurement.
{"formula": "Cs3K2CeF9", "space_group": "P-3m1", "property": "effective masses", "method": {"name": "r²SCAN without spin–orbit coupling or phonons, as the bare bands' conductivity masses, averaged over each edge's carriers at 300 K", "program": "The DFT code and BoltzTraP2 26.3.1"}, "notes": ["A carrier's mass is the harmonic mean over directions.", "The distance to the next band is the least at one k-point, among the states within 0.1 eV of the edge.", "A density-of-states mass gives the effective density of states at 300 K, and can lie under the conductivity mass where a band isn't parabolic.", "Values are capped at 50 mₑ. A heavier mass is only rough, and the interpolation's noise can make it far too light.", "The remaining notes are on the crystal's structure and ground state.", "The gap of a halide in r²SCAN is typically 25 to 35% too narrow, by our tests."], "caution": "Some of these results are doubtful; see the notes after them.", "values": {"electron_mass_mₑ": "over 50", "electron_masses_by_direction_mₑ": {"in the ab plane": "over 50", "along c": "over 50"}, "electron_density_of_states_mass_mₑ": 37, "effective_density_of_conduction_states_at_300_K_per_cm3": 5.6e+21, "conduction_bottom_at": "A", "distance_to_the_next_conduction_band_eV": 0.25, "hole_mass_mₑ": 18, "hole_masses_by_direction_mₑ": {"in the ab plane": 12, "along c": "over 50"}, "hole_density_of_states_mass_mₑ": 25, "effective_density_of_valence_states_at_300_K_per_cm3": 3.1e+21, "valence_top_at": "Γ", "distance_to_the_next_valence_band_eV": 0.0}, "structure": {"cell": {"a": 6.806, "c": 8.594}, "sites": [["Cs", "1a", 0, 0, 0], ["Cs", "2d", "1/3", "2/3", 0.2445], ["K", "2d", "1/3", "2/3", 0.8173], ["Ce", "1b", 0, 0, 0.5], ["F", "3e", 0.5, 0, 0], ["F", "6i", 0.1465, 0.8535, 0.6512]], "relaxed_in": "r²SCAN", "starting_structure": "a calculated one from the Alexandria database"}, "ground_state": {"method": "r²SCAN", "program": "dft", "energy_above_hull_meV_per_atom": 39, "magnetic_order": "none"}, "notes_on_the_results": {"notes": ["Electrons, whose edge lies at A: over 100000 mₑ in the ab plane and 9500 along c, with a harmonic mean of 27000. Their density-of-states mass, with all bands and valleys, is 36.7 mₑ. At the edge's own wavevector, the next band lies 0.26 eV higher. Among the states within 0.1 eV of the edge, that vertical distance falls to about 0.25 eV.", "The valence band comes within 0.02 eV of its top at A too.", "Holes, whose edge lies at Γ: 12.0 mₑ in the ab plane and 3800 along c, with a harmonic mean of 18.0. Their band comes within 0.02 eV of that edge at A, where the gap counts as direct. Their density-of-states mass, with all bands and valleys, is 24.7 mₑ. Two bands meet at the edge, to within 5 meV.", "The gap of these bands, 1.68 eV, is well under HSE06's with spin–orbit coupling, 3.52, so their edges may be other states than the real ones, or have other shapes.", "The conduction band may be cerium's 4f, which r²SCAN misplaces."], "on_the_method": {"known_error": "We have no test on bands as narrow as its electrons' and holes', whose masses depend strongly on the functional, and whose real carriers often hop as small polarons."}}, "run_times": {"this_property": ["r²SCAN single point with band energies, 2 runs (15 atoms, 36 k-points): 14 s (bands at 2 k-points) and 23 s (bands at 24 k-points) on 4 vCPUs (Intel Xeon).", "r²SCAN single point with band energies, 3 runs (15 atoms, 36 k-points): from 18 s (bands at 125 k-points) to 55 s (bands at 320 k-points) on 16 vCPUs (Intel Xeon), summing to 1.7 min.", "BoltzTraP2, band interpolation and Boltzmann transport (15 atoms, 13 bands, 117 irreducible k-points): 6 s on 4 vCPUs (AMD EPYC).", "Together these used 30 vCPU-minutes."]}}